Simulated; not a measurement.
{"formula": "HgIn2Ga2Cl6", "space_group": "P-1", "property": "electric field gradients and quadrupole couplings", "method": {"name": "r²SCAN+rVV10", "program": "dft", "known_error": "These runs use's own PAW data, which differ from the ground state's."}, "notes": ["The gradients are for atoms at rest. Vzz is the tensor's principal value of largest size. A coupling is the size of eQVzz/h, for the isotope's tabulated quadrupole moment Q (Stone, IAEA, INDC(NDS)-0833, 2021). A site's number counts its element's sites in the structure's order.", "Spin–orbit coupling is left out, which can move the gradients at and beside Hg and In. In our tests it moved some heavy elements' by next to nothing, and Bi's in Bi₂Se₃ by over half.", "We haven't compared a gradient at Hg with measurement, so the known error doesn't cover it.", "The remaining notes are on the crystal's structure and ground state.", "The gap of a halide in r²SCAN+rVV10 is typically 25 to 35% too narrow, by our tests."], "caution": "Some of these results are doubtful; see the notes after them.", "values": {"sites": {"Hg": {"Vzz_1e21_V_per_m2": -3.02, "asymmetry": 0.81, "Vzz_axis": "towards a neighbouring In", "isotope": "201Hg", "quadrupole_coupling_size_MHz": 28.3, "highest_NQR_line_MHz": 15.6}, "In": {"Vzz_1e21_V_per_m2": -4.06, "asymmetry": 0.99, "isotope": "115In", "quadrupole_coupling_size_MHz": 75.8, "highest_NQR_line_MHz": 11.6}, "Ga": {"Vzz_1e21_V_per_m2": -10.3, "asymmetry": 0.33, "isotope": "69Ga", "quadrupole_coupling_size_MHz": 42.7, "highest_NQR_line_MHz": 21.7}, "Cl1": {"Vzz_1e21_V_per_m2": 12.9, "asymmetry": 0.22, "isotope": "35Cl", "quadrupole_coupling_size_MHz": 25.5, "highest_NQR_line_MHz": 12.8}, "Cl2": {"Vzz_1e21_V_per_m2": 17.0, "asymmetry": 0.12, "isotope": "35Cl", "quadrupole_coupling_size_MHz": 33.5, "highest_NQR_line_MHz": 16.8}, "Cl3": {"Vzz_1e21_V_per_m2": 13.5, "asymmetry": 0.18, "isotope": "35Cl", "quadrupole_coupling_size_MHz": 26.7, "highest_NQR_line_MHz": 13.4}}}, "structure": {"cell": {"a": 5.631, "b": 8.848, "c": 7.958, "alpha": 64.39, "beta": 76.91, "gamma": 61.66}, "sites": [["Hg", "1a", 0, 0, 0], ["In", "2i", 0.2908, 0.0457, 0.2648], ["Ga", "2i", 0.326, 0.5518, 0.6093], ["Cl", "2i", -0.0777, 0.7441, 0.4743], ["Cl", "2i", 0.2621, 0.3363, 0.8694], ["Cl", "2i", 0.3365, 0.7409, 0.7255]], "relaxed_in": "r²SCAN+rVV10", "starting_structure": "a calculated one from the Alexandria database"}, "ground_state": {"method": "r²SCAN+rVV10", "program": "dft", "energy_above_hull_meV_per_atom": 47, "magnetic_order": "none"}, "notes_on_the_results": {"notes": ["Where the asymmetry is near 1, Vzz's sign and axis say little.", "The remaining notes are on the crystal's structure and ground state.", "The crystal's relaxation moved far from the starting structure."]}, "run_times": {"this_property": ["r²SCAN+rVV10 single point with electric field gradients (11 atoms, 144 k-points): 61 s on 4 vCPUs (Intel Xeon)."]}}